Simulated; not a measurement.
{"what": "The least recoil energy that knocks Si off a surface, as in sputtering and in the ion step of plasma atomic layer etching", "surface": "bare Si₀.₅Ge₀.₅(100), with buckled dimers (p(2×2))", "kick": "It's given to the Si atom, 25° from the outward normal, towards one azimuth that was drawn at random from those with no atom straight ahead.", "series": "Other records change the material, its ending, the modifier, its coverage, the kicked atoms or the angle.", "method": "Born–Oppenheimer molecular dynamics in plane-wave PAW DFT, with r²SCAN in VASP, a cutoff of 400 eV and no dipole correction. It has a shifted 2×2 mesh, Gaussian smearing of 0.08 eV, whose free energy it follows, and the PAW files Ge, H and Si.", "search": "The kicked atoms are given one common velocity, and the rest start still, at 0 K. Velocity Verlet moves them on VASP's forces, with no thermostat and a time step that keeps each move under about 0.1 Å. As bonds stretch, the electrons are solved again from spin-polarised starts, and a lower state is taken. A trial near the threshold then goes back to about where that state became the lower. The energy that it still gains is added to the outward motion of the kicked atoms and their ligands. A trial ends once the leading atom has turned back, or has come clear, with whatever it carries, by 2.5 Å more than the covalent radii's sum and at least 4 Å, or by 0.8 Å less once it's over the whole slab and pulled by under 0.2 eV/Å. One that does neither in 1.6 ps or 700 steps, or that nears the slab's next image, counts as not leaving. One that is clear counts as leaving if it has energy to spare. That is its kinetic energy along the normal, less the binding that remains and the numerical drift of the total energy, of which a hot molecule, or one with atoms that weren't kicked, is charged only its rise's share. The binding comes from the slab and the fragment calculated apart, each neutral and as it stands. Kicks are tried until one that takes it off and one that doesn't lie within 6%. That assumes that a stronger kick never does less, which can fail where the atom runs into others or can take them with it. Where that seemed likely, a weaker kick was tried too.", "limits": "This is one site and one direction, and counts only the first flight. What leaves is taken to be neutral, and the electrons stay in their lowest state that was found. Their total spin is free to change, which a real flight may be too quick for, and would then cost more. There are no vibrations, which would spread the threshold, and no spin–orbit coupling, which would lower it for a heavy open-shell atom. It isn't the ion energy at which sputtering begins, since an ion passes on only part of its energy, and that has to be turned outwards.", "check_against_measurements": "Three thresholds in r²SCAN were checked against electron-beam damage. A threshold's largest part is the energy to free an atom, which was checked by 24 elements' cohesive energies, without zero-point or spin–orbit terms. In r²SCAN those are a mean of 0.36 eV (6%) off, and the differences between elements 0.51 eV (25%), of which 94% have the right sign. The three thresholds meet the marks that were set beforehand, and those differences miss theirs, of 20%. Neither check has a surface of this sort, so it's unchecked.", "slab": "Ge₂₈H₁₆Si₂₈, over 122 Å². The slab was cut from the bulk crystal, with 7 atomic layers and an H-capped back. The lowest 2 layers and their H are held. The alloy is one random arrangement, with each layer half Ge and every dimer Si–Ge, whereas Ge gathers at a real face. Its lattice is r²SCAN+rVV10's, from our DFT code. Its free atoms were relaxed in r²SCAN in VASP, to a largest force of 0.04 eV/Å.", "threshold_in_r²SCAN": {"eV": 6.64, "between_eV": [6.463, 6.818], "found": "as the middle of those two kicks, to within 2.7%", "the_Si_leaves_just_above_it_as": "Si", "ratio_to_the_frozen_removal_energy": 1.12, "note": "After a kick of 6.463 eV, Si turns back, with any bonds to the slab stretched far or broken. It then still has 0.7 eV of sideways motion, and wasn't followed further, so it might bounce off, and a kick under this threshold remove it in the end."}, "the_kicked_atoms": {"about": "In r²SCAN, before the kick. Bonds are judged by distance, up to 1.25 times the covalent radii's sum, but none is counted between a compound's cations, and only one for an H on a non-metal. Bader's charges scatter by about 0.1 e between like atoms, and divide a bond between the host's own atoms unreliably.", "kicked_mass_Da": 28.1, "depth_of_the_Si_under_the_highest_atom_Å": 0.88, "bonds_to_the_rest_Å": {"Si–Ge": [2.35, 2.38, 2.45]}, "Bader_charges_e": {"the_kicked_Si": 0.23, "mean_of_the_atoms_that_hold_it": {"Ge": -0.16}}, "the_slab's_gap_on_these_k_points_eV": 0.58}, "frozen_removal_energy": {"about": "The energy to take the kicked atoms far away with every atom frozen, theirs and the slab's, as single points on the r²SCAN structure. The slab and the free atoms are each neutral, and each the lowest that a few starting spins led to. The other methods start from r²SCAN's electronic states, and only rVV10 has long-range dispersion. Nothing relaxes, so it's more than a desorption energy.", "eV": {"r²SCAN": 5.94, "r²SCAN+rVV10": 6.1, "PBEsol": 6.21, "RPBE": 5.18, "HSE06": 6.0}, "the_methods": "agree that it costs energy", "spread_eV": 1.02, "spread_%_of_r²SCAN's": 17.2, "moments_in_r²SCAN_μB": {"free Si": 2, "the slab that is left": 0.0}}, "trials_in_r²SCAN": [{"kick_eV": 6.463, "outcome": "the Si turned back, while still moving fast sideways", "after_fs": 225, "steps_calculated": 80, "highest_rise_Å": 4.15, "gained_by_changes_of_spin_state_eV": 0.01, "drift_of_the_total_energy_%_of_the_kick": -0.4}, {"kick_eV": 6.818, "outcome": "Si leaves", "after_fs": 142, "steps_calculated": 62, "highest_rise_Å": 4.4, "kinetic_energy_along_the_normal_eV": 0.34, "binding_that_remains_eV": 0.15, "spare_eV": 0.23, "gained_by_changes_of_spin_state_eV": 0.01, "drift_of_the_total_energy_%_of_the_kick": -0.5}, {"kick_eV": 9.511, "outcome": "Si leaves", "after_fs": 71, "steps_calculated": 49, "highest_rise_Å": 3.95, "kinetic_energy_along_the_normal_eV": 2.78, "binding_that_remains_eV": 0.15, "spare_eV": 2.62, "gained_by_changes_of_spin_state_eV": 0.18, "drift_of_the_total_energy_%_of_the_kick": 0.1}], "the_slowest_flight_that_left": {"about": "In r²SCAN, after the kick of 6.818 eV. The rise, the kinetic energy and the pull are along the normal, for the centre of mass of the kicked atoms with any ligands that hung on them, less any that have broken away. Their moment is that within the PAW spheres, which hold only part of it.", "columns": ["fs", "rise_Å", "kinetic_energy_eV", "the_cell's_potential_energy_eV", "pull_back_eV_per_Å", "moment_μB"], "rows": [[9.34, 0.57, 5.01, 0.78, 1.92, 0.0], [18.02, 1.06, 4.3, 1.67, 1.54, 0.22], [27.41, 1.55, 3.64, 2.41, 1.86, 0.07], [37.96, 2.04, 2.56, 3.57, 2.36, 0.15], [50.81, 2.51, 1.56, 4.63, 1.74, 0.37], [69.84, 3.05, 0.87, 5.31, 0.86, 0.5], [93.01, 3.56, 0.58, 5.59, 0.36, 0.54], [118.68, 4.03, 0.43, 5.63, 0.26, 0.56]], "hardest_pull_eV_per_Å": 2.37, "at_a_rise_of_Å": 1.96, "as_Si_comes_clear": {"angle_from_the_normal_deg": 48, "kinetic_energy_of_its_sideways_motion_eV": 0.42, "kinetic_energy_of_the_slab_eV": 0.37, "largest_move_of_an_atom_of_the_slab_Å": 0.51}}, "least_energy_of_a_particle_that_could_give_the_kick": {"about": "By the kinematics of one elastic head-on collision, from the r²SCAN threshold. They hold only for one direct hit from behind the atom, as by an electron that has crossed a thin foil, and aren't thresholds for a plasma's ions.", "an_ion_eV": {"He": 15.2, "Ne": 6.82, "Ar": 6.85, "Kr": 8.83, "Xe": 11.4}, "an_electron_keV": 78.9}, "tests_of_the_method": {"The frozen removal energy in r²SCAN on a Γ-centred 3×3 mesh": {"eV": 5.92, "difference_eV": -0.03, "difference_%": -0.5}, "The frozen removal energy in r²SCAN with harder or semicore PAW files at 600 eV": {"eV": 5.97, "difference_eV": 0.03, "difference_%": 0.5}}, "structure": {"about": "In Å, with atoms counted from 0.", "cell": [[11.067, 0.0, 0.0], [0.0, 11.067, 0.0], [0.0, 0.0, 23.5]], "symbols": ["Si", "Si", "Ge", "Si", "Ge", "Si", "Ge", "Ge", "Ge", "Si", "Ge", "Si", "Si", "Si", "Ge", "Ge", "Si", "Ge", "Ge", "Si", "Ge", "Si", "Si", "Ge", "Si", "Ge", "Si", "Ge", "Si", "Ge", "Ge", "Si", "Ge", "Si", "Si", "Ge", "Si", "Ge", "Ge", "Si", "Ge", "Si", "Si", "Ge", "Ge", "Ge", "Si", "Si", "Si", "Ge", "Si", "Ge", "Si", "Ge", "Si", "Ge", "H", "H", "H", "H", "H", "H", "H", "H", "H", "H", "H", "H", "H", "H", "H", "H"], "positions": [[8.3, 5.533, 2.959], [0.0, 8.3, 2.959], [8.3, 0.0, 2.959], [0.0, 2.767, 2.959], [2.767, 5.533, 2.959], [5.533, 8.3, 2.959], [2.767, 0.0, 2.959], [5.533, 2.767, 2.959], [9.683, 4.15, 4.343], [1.383, 6.917, 4.343], [9.683, 9.683, 4.343], [1.383, 1.383, 4.343], [4.15, 4.15, 4.343], [6.917, 6.917, 4.343], [4.15, 9.683, 4.343], [6.917, 1.383, 4.343], [0.046, 5.525, 5.701], [2.772, 8.252, 5.74], [0.008, 0.031, 5.764], [2.709, 2.831, 5.668], [5.546, 5.516, 5.723], [8.239, 8.325, 5.682], [5.539, 11.062, 5.717], [8.35, 2.715, 5.787], [1.349, 4.144, 7.134], [4.185, 6.901, 7.229], [1.42, 9.68, 7.05], [4.092, 1.407, 6.981], [6.957, 4.139, 7.059], [9.64, 6.915, 6.971], [6.889, 9.685, 7.175], [9.735, 1.38, 7.242], [2.728, 5.491, 8.624], [5.54, 8.308, 8.645], [2.763, 11.052, 8.359], [5.539, 2.772, 8.406], [8.274, 5.542, 8.354], [11.055, 8.318, 8.389], [8.348, 11.049, 8.654], [0.043, 2.764, 8.575], [4.063, 3.987, 10.046], [7.016, 6.879, 9.853], [4.064, 9.745, 9.845], [6.992, 1.523, 10.035], [9.617, 4.204, 9.869], [1.455, 7.081, 10.019], [9.643, 9.507, 9.99], [1.479, 1.324, 9.836], [6.188, 4.841, 10.642], [8.656, 7.818, 11.494], [4.861, 0.705, 10.642], [7.906, 3.323, 11.544], [10.392, 6.308, 10.661], [2.402, 8.883, 11.497], [0.643, 10.357, 10.606], [3.112, 2.185, 11.531], [7.483, 4.721, 2.046], [9.133, 6.326, 2.044], [0.831, 9.102, 2.049], [10.237, 7.505, 2.044], [7.467, 10.225, 2.018], [9.121, 0.841, 2.006], [10.257, 1.954, 2.036], [0.807, 3.582, 2.037], [3.584, 6.371, 2.0], [1.93, 4.685, 2.029], [6.342, 9.119, 2.042], [4.724, 7.488, 2.036], [1.928, 10.234, 2.017], [3.598, 0.842, 2.015], [6.372, 3.599, 2.017], [4.704, 1.916, 2.021]], "held_atoms": [0, 1, 2, 3, 4, 5, 6, 7, 8, 9, 10, 11, 12, 13, 14, 15, 56, 57, 58, 59, 60, 61, 62, 63, 64, 65, 66, 67, 68, 69, 70, 71], "kicked_atoms": [52], "direction_of_the_kick": [0.422, -0.026, 0.906], "moves_of_over_0.2_Å_by_the_end_of_the_trial_at_6.818_eV": {"Si 36": [0.13, 0.03, 0.16], "Ge 44": [0.17, 0.2, 0.23], "Ge 45": [-0.34, -0.3, 0.24], "Ge 49": [0.37, -0.23, -0.07], "Si 52": [2.57, -0.01, 4.4]}}, "run_times": ["r²SCAN relaxation in VASP (72 atoms): 270 s on 32 vCPUs (AMD EPYC).", "single point in VASP (r²SCAN), 8 runs (71 to 72 atoms): 48 to 2,277 s each on 32 vCPUs (AMD EPYC, Intel Xeon).", "single points of a free atom or molecule in VASP, in several spin states (r²SCAN), 2 runs (1 atoms): 33 to 129 s each on 16 vCPUs (AMD EPYC).", "a leg of a r²SCAN trajectory in VASP, 6 runs (72 atoms): 518 to 4,564 s each on 32 vCPUs (AMD EPYC, Intel Xeon).", "single points in VASP (r²SCAN, r²SCAN+rVV10, PBEsol, RPBE), 2 runs (71 to 72 atoms): 174 to 320 s each on 32 vCPUs (AMD EPYC).", "single points of a free atom or molecule in VASP, in several spin states (r²SCAN, r²SCAN+rVV10, PBEsol, RPBE) (1 atoms): 51 s on 16 vCPUs (AMD EPYC).", "r²SCAN single point in VASP, with Bader's charges by critic2 (72 atoms): 80 s on 32 vCPUs (AMD EPYC).", "single points in VASP (r²SCAN, HSE06), 2 runs (71 to 72 atoms): 819 to 1,349 s each on 32 vCPUs (AMD EPYC).", "single points of a free atom or molecule in VASP, in several spin states (r²SCAN, HSE06) (1 atoms): 46 s on 16 vCPUs (AMD EPYC)."]}